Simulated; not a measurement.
{"formula": "C12H15ClO3", "space_group": "P-1", "property": "electric field gradients and quadrupole couplings", "method": {"name": "r²SCAN+rVV10", "program": "dft", "known_error": "In our tests on 74 crystals, 83 quadrupole couplings of various elements lay typically 10% from the measured ones, and within 25% four times in five, though small ones can be far off."}, "notes": ["The gradients are for atoms at rest. Vzz is the tensor's principal value of largest size. A coupling is the size of eQVzz/h, for the isotope's tabulated quadrupole moment Q (Stone, IAEA, INDC(NDS)-0833, 2021). A site's number counts its element's sites in the structure's order.", "Our tests had no ²H. Where water or a CH₃, NH₃ or NH₄ group turns, a measured coupling is an average, and can be far smaller.", "The remaining notes are on the crystal's structure and ground state.", "In a crystal of molecules, the gap in r²SCAN+rVV10 was typically 35 to 45% narrower than by G₀W₀ in our tests."], "caution": "Some of these results are doubtful; see the notes after them.", "structure": {"cell": {"a": 5.164, "b": 9.552, "c": 11.281, "alpha": 99.05, "beta": 96.61, "gamma": 92.43}, "sites": [["C", "2i", 0.0106, 0.386, 0.1471], ["C", "2i", 0.0225, 0.7595, 0.8944], ["C", "2i", 0.0819, 0.1386, 0.6865], ["C", "2i", 0.1512, 0.1463, 0.1508], ["C", "2i", 0.2003, 0.6951, 0.5763], ["C", "2i", 0.2215, 0.4383, 0.2343], ["C", "2i", 0.2171, 0.2311, 0.7998], ["C", "2i", 0.3562, 0.1989, 0.2372], ["C", "2i", 0.3806, 0.5973, 0.6302], ["C", "2i", 0.3992, 0.3451, 0.2808], ["C", "2i", 0.4031, 0.7377, 0.0341], ["C", "2i", 0.4412, 0.1618, 0.863], ["H", "2i", 0.0111, 0.0351, 0.703], ["H", "2i", 0.0781, 0.8089, 0.3555], ["H", "2i", 0.0467, 0.6343, 0.5123], ["H", "2i", 0.1221, 0.5399, 0.8853], ["H", "2i", 0.0677, 0.255, 0.8603], ["H", "2i", 0.1226, 0.0343, 0.1138], ["H", "2i", 0.1113, 0.7621, 0.6464], ["H", "2i", 0.284, 0.3321, 0.7764], ["H", "2i", 0.3106, 0.7666, 0.5311], ["H", "2i", 0.3027, 0.6518, 0.0684], ["H", "2i", 0.3677, 0.069, 0.8981], ["H", "2i", 0.4165, 0.5911, 0.333], ["H", "2i", 0.4259, 0.8757, 0.2024], ["H", "2i", 0.489, 0.126, 0.2722], ["H", "2i", 0.475, 0.3081, 0.0336], ["O", "2i", 0.2148, 0.822, 0.9791], ["O", "2i", 0.2525, 0.5781, 0.2727], ["O", "2i", 0.3427, 0.4663, 0.5984], ["Cl", "2i", 0.3021, 0.1004, 0.5734]], "relaxed_in": "r²SCAN+rVV10", "starting_structure": "a measured one from the Crystallography Open Database"}, "values": {"sites": {"C1": {"Vzz_1e21_V_per_m2": 0.86, "asymmetry": 0.08}, "C2": {"Vzz_1e21_V_per_m2": -3.78, "asymmetry": 0.15}, "C3": {"Vzz_1e21_V_per_m2": 4.9, "asymmetry": 0.19}, "C4": {"Vzz_1e21_V_per_m2": 1.62, "asymmetry": 0.54}, "C5": {"Vzz_1e21_V_per_m2": -0.94, "asymmetry": 0.74}, "C6": {"Vzz_1e21_V_per_m2": -3.49, "asymmetry": 0.49}, "C7": {"Vzz_1e21_V_per_m2": -0.72, "asymmetry": 0.88}, "C8": {"Vzz_1e21_V_per_m2": 3.49, "asymmetry": 0.14}, "C9": {"Vzz_1e21_V_per_m2": 5.03, "asymmetry": 0.32}, "C10": {"Vzz_1e21_V_per_m2": 0.87, "asymmetry": 0.57}, "C11": {"Vzz_1e21_V_per_m2": 4.65, "asymmetry": 0.08}, "C12": {"Vzz_1e21_V_per_m2": -0.64, "asymmetry": 0.79}, "H1": {"Vzz_1e21_V_per_m2": 2.73, "asymmetry": 0.06, "isotope": "2H", "quadrupole_coupling_size_MHz": 0.189, "highest_NQR_line_MHz": 0.144}, "H2": {"Vzz_1e21_V_per_m2": 2.78, "asymmetry": 0.06, "isotope": "2H", "quadrupole_coupling_size_MHz": 0.192, "highest_NQR_line_MHz": 0.147}, "H3": {"Vzz_1e21_V_per_m2": 2.69, "asymmetry": 0.03, "isotope": "2H", "quadrupole_coupling_size_MHz": 0.186, "highest_NQR_line_MHz": 0.141}, "H4": {"Vzz_1e21_V_per_m2": 2.94, "asymmetry": 0.1, "isotope": "2H", "quadrupole_coupling_size_MHz": 0.203, "highest_NQR_line_MHz": 0.157}, "H5": {"Vzz_1e21_V_per_m2": 2.75, "asymmetry": 0.03, "isotope": "2H", "quadrupole_coupling_size_MHz": 0.19, "highest_NQR_line_MHz": 0.144}, "H6": {"Vzz_1e21_V_per_m2": 2.85, "asymmetry": 0.09, "isotope": "2H", "quadrupole_coupling_size_MHz": 0.197, "highest_NQR_line_MHz": 0.152}, "H7": {"Vzz_1e21_V_per_m2": 2.79, "asymmetry": 0.02, "isotope": "2H", "quadrupole_coupling_size_MHz": 0.193, "highest_NQR_line_MHz": 0.145}, "H8": {"Vzz_1e21_V_per_m2": 2.73, "asymmetry": 0.02, "isotope": "2H", "quadrupole_coupling_size_MHz": 0.189, "highest_NQR_line_MHz": 0.142}, "H9": {"Vzz_1e21_V_per_m2": 2.76, "asymmetry": 0.03, "isotope": "2H", "quadrupole_coupling_size_MHz": 0.191, "highest_NQR_line_MHz": 0.145}, "H10": {"Vzz_1e21_V_per_m2": 2.61, "asymmetry": 0.08, "isotope": "2H", "quadrupole_coupling_size_MHz": 0.18, "highest_NQR_line_MHz": 0.139}, "H11": {"Vzz_1e21_V_per_m2": 2.67, "asymmetry": 0.03, "isotope": "2H", "quadrupole_coupling_size_MHz": 0.184, "highest_NQR_line_MHz": 0.139}, "H12": {"Vzz_1e21_V_per_m2": 2.24, "asymmetry": 0.21, "isotope": "2H", "quadrupole_coupling_size_MHz": 0.155, "highest_NQR_line_MHz": 0.124}, "H13": {"Vzz_1e21_V_per_m2": 2.71, "asymmetry": 0.02, "isotope": "2H", "quadrupole_coupling_size_MHz": 0.187, "highest_NQR_line_MHz": 0.142}, "H14": {"Vzz_1e21_V_per_m2": 2.84, "asymmetry": 0.06, "isotope": "2H", "quadrupole_coupling_size_MHz": 0.196, "highest_NQR_line_MHz": 0.15}, "H15": {"Vzz_1e21_V_per_m2": 2.63, "asymmetry": 0.07, "isotope": "2H", "quadrupole_coupling_size_MHz": 0.182, "highest_NQR_line_MHz": 0.14}, "O1": {"Vzz_1e21_V_per_m2": 16.7, "asymmetry": 0.58, "isotope": "17O", "quadrupole_coupling_size_MHz": 10.3, "highest_NQR_line_MHz": 2.93}, "O2": {"Vzz_1e21_V_per_m2": 13.3, "asymmetry": 0.42, "isotope": "17O", "quadrupole_coupling_size_MHz": 8.22, "highest_NQR_line_MHz": 2.39}, "O3": {"Vzz_1e21_V_per_m2": -15.2, "asymmetry": 0.05, "isotope": "17O", "quadrupole_coupling_size_MHz": 9.39, "highest_NQR_line_MHz": 2.81}, "Cl": {"Vzz_1e21_V_per_m2": 33.9, "asymmetry": 0.01, "Vzz_axis": "towards a neighbouring C", "isotope": "35Cl", "quadrupole_coupling_size_MHz": 67.1, "highest_NQR_line_MHz": 33.5}}}, "ground_state": {"method": "r²SCAN+rVV10", "program": "dft", "energy_above_hull_meV_per_atom": 165, "magnetic_order": "none"}, "notes_on_the_results": {"notes": ["By Löwdin's projections, Cl's p orbital along the axis of Vzz holds 1.31 electrons, and the two across it 1.96 each on average. These counts move charge from anions to cations, so they compare only between sites with like neighbours, and to about 0.03 electron. In our tests such counts followed large changes of a gradient, but not always those of about 10%.", "Where the asymmetry is near 1, Vzz's sign and axis say little.", "The remaining notes are on the crystal's structure and ground state.", "Its volume ends 8% smaller than in the measured structure from which it began. The calculation leaves out thermal and zero-point expansion."]}, "run_times": {"this_property": ["r²SCAN+rVV10 single point with electric field gradients (62 atoms, 84 k-points): 22 s on 16 vCPUs (AMD EPYC).", "r²SCAN+rVV10 single point (62 atoms, 84 k-points): 39 s on 16 vCPUs (AMD EPYC).", "Together these used 16 vCPU-minutes."]}}